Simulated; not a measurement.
{"formula": "K3Y2CrSe6", "space_group": "C2/m", "property": "band gap", "method": {"name": "HSE06, without phonons or spin–orbit coupling", "program": "dft", "known_error": "In our tests on 44 magnetic insulators of 3d metals, HSE06 missed the measured gap, mostly an edge of absorption, by 0.7 eV on average, and was usually too wide."}, "notes": ["The least direct gap is taken within one spin.", "HSE06's band edges were sought on its k-mesh, at points where the ground state's bands lie at or near their edges, and where its own levels pointed to a narrower gap. So a place that symmetry doesn't fix is usually taken from those bands, and is only rough.", "HSE06 can open a false gap in a magnetic chalcogenide, pnictide or intermetallic compound of V, Cr, Fe, Co or Ni that is really a metal, or make a real gap far too wide: in one of our tests three times the measured one.", "Coordinates of k are in the reciprocal axes of the conventional cell.", "The remaining notes are on the crystal's structure and ground state.", "r²SCAN+rVV10 can choose the wrong magnetic order, or give one to a crystal that really has none."], "caution": "The crystal's structure or ground state is in some doubt; see the notes after the results.", "values": {"band_gap_eV": 2.05, "gap_type": "indirect", "valence_top_at": "Γ", "conduction_bottom_at": "near k = (0.46, 0, −0.45)", "least_direct_gap_eV": 2.21, "least_direct_gap_at": "Γ"}, "structure": {"cell": {"a": 7.024, "b": 12.171, "c": 7.893, "beta": 107.38}, "sites": [["K", "2a", 0, 0, 0], ["K", "4g", 0, 0.3274, 0], ["Y", "4h", 0, 0.166, 0.5], ["Cr", "2d", 0, 0.5, 0.5], ["Se", "4i", 0.2584, 0, 0.7009], ["Se", "8j", 0.221, 0.3453, 0.699]], "relaxed_in": "r²SCAN+rVV10", "starting_structure": "a calculated one from the Alexandria database"}, "ground_state": {"method": "r²SCAN+rVV10", "program": "dft", "energy_above_hull_meV_per_atom": 43, "band_gap_eV": 1.54, "magnetic_order": "ferromagnetic", "kind_of_order_is_decided_in_this_method": false}, "notes_on_the_results": {"notes": ["Both edges belong to the majority spin.", "The remaining notes are on the crystal's structure and ground state.", "The magnetic order is undecided, since the lowest states are too close to rank with confidence.", "The gap depends on the order: in r²SCAN+rVV10 and on the same k-points, another state, with opposed spins and no net moment, has a gap that is 0.07 eV wider."]}, "run_times": {"this_property": ["HSE06 single point with band energies (12 atoms, 3×3×3 k-mesh, bands at 7 k-points, spin-polarised): 60 s on 16 vCPUs (Intel Xeon)."]}}